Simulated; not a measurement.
{"formula": "Li2UCl6", "space_group": "P-31c", "property": "one free layer's structure and bands, and the energy to peel it off the crystal", "method": {"name": "r²SCAN+rVV10, with HSE06 for the gap that is marked so", "program": "dft", "known_error": "Layers with moments or a Hubbard U are all but untested against measurement, and in our tests of r²SCAN+rVV10 on others its exfoliation energies lay within the wide scatter of measurements for three crystals and 35% under the one measurement for a fourth, the gaps of 11 monolayers were on average a fifth narrower than tunnelling spectra give on a substrate (which itself narrows them), and the ionisation energies of three dichalcogenides were within 0.15 eV of the usual values on a substrate, so that with the narrow gaps their affinities came out 0.4 to 0.6 eV too large, while wide-gap BN's ionisation energy was 1.5 eV too small. Those tests were all without HSE06."}, "notes": ["The f electrons may fill other orbitals in each run in HSE06 or with spin–orbit coupling, which isn't checked, so those gaps are less sure.", "The layer's other figures leave out spin–orbit coupling.", "The free layer keeps the order of spins that it has within the crystal, and no other was tried.", "The shortest contact between the crystal's layers is Cl–Cl.", "The layer was relaxed with about 14 Å of vacuum between its images, keeping its symmetry, and wasn't tested for distortions or unstable vibrations. Its cell is converged to about 0.3% by its stress, with any steps made between relaxations in fixed cells.", "The space group and the ground state are the bulk crystal's, as are the sizes of the errors in the later notes, though their warnings about the method hold for the layer too.", "The remaining notes are on the crystal's structure and ground state.", "A partly filled 5f shell has several states in r²SCAN, and a calculation can end in one that is up to 0.1 eV per atom above the lowest, with another gap and another ranking of the magnetic orders. In our tests against measurement, r²SCAN bound uranium's fluorides and chlorides too strongly, by 0.06 to 0.24 eV per atom, and most at its highest valences.", "The ground state's moments on uranium are the spins alone, without the orbital moments that spin–orbit coupling brings. The real moments on uranium, and their order, may be quite different, or they may vanish.", "r²SCAN puts the filled 5f levels of uranium too high and the empty ones too low, so the real gap may be much wider than r²SCAN's, as it was by 1.5 to 2 eV in our tests of three dioxides.", "The ground state's two gaps alone don't show whether spin–orbit coupling has inverted the bands.", "With spin–orbit coupling a gap in r²SCAN+rVV10 is usually too narrow, unless the bands are inverted, so it needn't be nearer the real one than the gap without.", "r²SCAN+rVV10 can choose the wrong magnetic order, or give one to a crystal that really has none."], "caution": "Some of these results are doubtful; see the notes after them.", "structure": {"free_layer": {"layer_group_in_its_standard_setting": "p-31m", "cell": {"a": 6.506, "b": 6.506, "gamma": 120.0}, "columns": ["element", "x", "y", "height_Å", "moment_within_its_sphere_μB"], "atoms": [["Li", 0.3333, 0.6667, 0.0, 0.0], ["Li", 0.6667, 0.3333, 0.0, 0.0], ["U", 0.0, 0.0, 0.0, 1.88], ["Cl", 0.0, 0.6607, -1.427, -0.02], ["Cl", 0.3393, 0.3393, -1.427, -0.02], ["Cl", 0.6607, 0.0, -1.427, -0.02], ["Cl", 0.0, 0.3393, 1.427, -0.02], ["Cl", 0.3393, 0.0, 1.427, -0.02], ["Cl", 0.6607, 0.6607, 1.427, -0.02]], "relaxed_in": "r²SCAN+rVV10"}, "bulk_crystal": {"cell": {"a": 6.506, "c": 11.765}, "sites": [["Li", "2a", 0, 0, 0.25], ["Li", "2c", "1/3", "2/3", 0.25], ["U", "2d", "2/3", "1/3", 0.25], ["Cl", "12i", 0.0062, 0.3334, 0.129]], "relaxed_in": "r²SCAN+rVV10", "starting_structure": "a guess, made by putting other elements into another crystal's structure, and relaxing or resizing it with learned potentials"}}, "values": {"exfoliation_energy_meV_per_Å2": 11.0, "exfoliation_energy_meV_per_atom": 45, "layer_band_gap_eV": 1.1, "layer_gap_is_direct": null, "layer_least_direct_gap_within_one_spin_eV": 1.11, "layer_least_direct_gap_at": "M", "layer_band_gap_hse06_eV": 3.23, "layer_ionisation_energy_eV": 6.3, "layer_electron_affinity_eV": 5.2, "layer_magnetic_order": "ferromagnetic", "layer_net_moment_μB_per_formula_unit": 2.0, "layer_thickness_between_outermost_nuclei_Å": 2.85, "layer_strain_when_freed_percent": 0.0, "layer_spacing_in_the_crystal_Å": 5.88, "shortest_contact_between_layers_Å": 3.72}, "ground_state": {"method": "r²SCAN+rVV10", "program": "dft", "energy_above_hull_meV_per_atom": 27, "magnetic_order": "ferromagnetic", "kind_of_order_is_decided_in_this_method": false}, "notes_on_the_results": {"notes": ["The layer's gap comes out indirect, with its valence top at K and its conduction bottom at M, but by under 0.1 eV, too little for the method to settle.", "In HSE06, by the DFT code, at the same positions and without spin–orbit coupling, the layer's gap is 3.23 eV. The crystal's gap in HSE06 is 3.20 eV.", "In the DFT code's r²SCAN+rVV10, the layer's gap is 0.27 eV with spin–orbit coupling and 1.10 eV without. The gaps alone don't show whether it has inverted the bands. The run with the coupling was started with the spins along the layer's normal.", "The layer keeps about the crystal's gap, which suggests that its f electrons fill the same orbitals. If they don't, the exfoliation energy may be far off.", "The remaining notes are on the crystal's structure and ground state.", "Another structure of this formula, one from the Materials Project in space group P-31m, lies 8 meV per atom below the crystal.", "The magnetic order is undecided, since the lowest states are too close to rank with confidence."]}, "run_times": {"this_property": ["r²SCAN+rVV10 single point, 5 runs (18 atoms, 48 k-points, spin-polarised): 8 to 19 s each on 16 vCPUs (AMD EPYC), summing to 59 s.", "r²SCAN+rVV10 single point, 2 runs (9 atoms, 16 k-points, spin-polarised, cell with vacuum): 23 to 25 s each on 4 vCPUs (Intel Xeon).", "r²SCAN+rVV10 relaxation in a fixed cell, 2 runs (9 atoms, 16 k-points, spin-polarised, cell with vacuum): 7 s (3 steps) and 12 s (4 steps) on 16 vCPUs.", "r²SCAN+rVV10 single point with band energies, 4 runs (9 atoms, 16 k-points, spin-polarised, cell with vacuum): from 7 s (bands at 18 k-points) to 12 s (bands at 12 k-points) on 16 vCPUs (AMD EPYC), summing to 37 s.", "r²SCAN+rVV10 single point with band energies (9 atoms, 12 k-points, bands at 11 k-points, spin-polarised, cell with vacuum): 32 s on 4 vCPUs (Intel Xeon).", "HSE06 single point with band energies, 2 runs (spin-polarised): 98 s (9 atoms, 12 k-points, bands at 1 k-point, cell with vacuum) and 2.8 min (18 atoms, 32 k-points, bands at 2 k-points) on 16 vCPUs (AMD EPYC).", "HSE06 single point with band energies, 2 runs (spin-polarised): 5.9 min (9 atoms, 12 k-points, bands at 1 k-point, cell with vacuum) and 9.8 min (18 atoms, 32 k-points, bands at 2 k-points) on 32 vCPUs (AMD EPYC).", "PBEsol+U single point, 4 runs (spin-polarised): from 12 s (9 atoms, 9 k-points, cell with vacuum) to 25 s (18 atoms, 12 k-points) on 4 vCPUs (Intel Xeon), summing to 72 s.", "PBEsol+U search for the lowest filling of the orbitals, 2 runs (spin-polarised, light settings): 89 s (9 atoms, 9 k-points, cell with vacuum) and 5.4 min (18 atoms, 12 k-points) on 4 vCPUs (Intel Xeon).", "r²SCAN+rVV10+SOC single point with band energies, 2 runs (9 atoms, 12 k-points, cell with vacuum): 52 s (bands at 11 k-points) and 89 s (with a search for the band edges over many further k-points) on 16 vCPUs (AMD EPYC).", "Together these used 11 vCPU-hours."]}}